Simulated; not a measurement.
{"formula": "LiBO2", "space_group": "I-42d", "property": "point defect", "of": {"defect": "Mn on Li's site"}, "method": {"name": "DD-RSH-CAM supercell at one k-point, with the atoms held where r²SCAN left them after a search in PBEsol, and corrected for its size", "program": "VASP 6.6.1, with our DFT code for the band gap and the permittivities, and pydefect 0.10.1 for the correction", "known_error": "Only four levels of V to Ni in semiconductors were checked, which were 0.5 eV from measured ones on average and up to 1.2."}, "notes": ["Charges from +4 to −4 were calculated, in a supercell of 128 atoms whose images lie 10.6 Å apart. There, at one mean-value k-point, away from Γ, VASP relaxed 52 defect structures with PBEsol, and then, with r²SCAN, the best at each charge that the defect held. A relaxation stops, often at its first step in the second functional, once it is predicted to gain under 4 meV more in the first or 8 meV in the second, and that gain is counted. One that runs out of steps may have up to 50 meV left. The size correction (after Kumagai and Oba) uses a static permittivity of 6.5 to 9.9 by axis.", "Only the nearest neighbours are listed, so longer bonds may be left out.", "In our tests on nine oxides of Zn, Cd or main-group metals, DD-RSH-CAM's gap was always wider than the measured one, by 0.7 eV on average. So this gap may be too wide, and levels may lie nearer one edge or both than is given.", "The remaining notes are on the crystal's structure and ground state.", "The measured crystal that matches it was made under high pressure, and may be only metastable at normal pressure.", "The gap in r²SCAN is typically 20 to 30% too narrow, by our tests."], "caution": "Some of these results are doubtful; see the notes after them.", "structure": {"cell": {"a": 4.177, "c": 6.535}, "sites": [["Li", "4a", 0, 0, 0], ["B", "4b", 0, 0, 0.5], ["O", "8d", 0.3412, 0.25, 0.125]], "relaxed_in": "r²SCAN", "starting_structure": "a measured one from the Crystallography Open Database"}, "values": {"host_band_gap_eV": 11.69, "stable_charges": [2, 1, -2, -3, -4], "transition_levels": [{"charges": "+2/+1", "above_valence_band_eV": 2.14, "below_conduction_band_eV": 9.55}, {"charges": "+1/-2", "above_valence_band_eV": 9.39, "below_conduction_band_eV": 2.31}, {"charges": "-2/-3", "above_valence_band_eV": 10.72, "below_conduction_band_eV": 0.97}, {"charges": "-3/-4", "above_valence_band_eV": 11.46, "below_conduction_band_eV": 0.24}]}, "ground_state": {"method": "r²SCAN", "program": "our DFT code", "energy_above_hull_meV_per_atom": 0, "magnetic_order": "none"}, "notes_on_the_results": {"notes": ["VASP then ran DD-RSH-CAM on ten of the defect's structures and on the perfect cell, with the atoms held. Those are the states that were stable in r²SCAN or might become so, with any other spin that lay lowest in PBEsol but that neither of the two could hold, and the hybrid hasn't tested any other charge. The valence-band top is the perfect cell's highest level, moved by r²SCAN's step from its k-point to the true top, and the gap of 11.7 eV is DD-RSH-CAM's by our DFT code. DD-RSH-CAM's share of exact exchange falls from 100% at short range to 36% at long range, which is the inverse of the crystal's electronic permittivity, and is half way between at 0.3 Å.", "As the Fermi level rises through the gap, the defect's charge goes from +2 to +1, then −2, then −3, then −4. (+2/+1) lies 2.14 eV above the valence-band top and 9.55 eV below the conduction-band bottom. (+1/−2) lies 9.39 eV above the valence-band top and 2.31 eV below the conduction-band bottom. It takes more than one electron at once (negative U), and there the charge 0 lies 0.16 eV higher and −1 lies 0.82 eV higher. (−2/−3) lies 10.72 eV above the valence-band top and 0.97 eV below the conduction-band bottom. (−3/−4) lies 11.46 eV above the valence-band top and 0.24 eV below the conduction-band bottom.", "Counting from the valence-band top, the study from r²SCAN's energies, in HSE06's gap of 9.2 eV, has (+3/+2) at 0.28 eV; (+2/+1) at 1.88 eV; (+1/0) at 6.81 eV; (0/−2) at 7.50 eV; (−2/−3) at 8.25 eV; (−3/−4) at 8.50 eV. That puts (+3/+2) 8.93 eV, (+2/+1) 7.33 eV, (+1/0) 2.41 eV, (0/−2) 1.71 eV, (−2/−3) 0.96 eV and (−3/−4) 0.72 eV below HSE06's conduction-band bottom.", "At a charge of +2, with four unpaired electrons and 97% of the atoms' spin on one Mn, it has 4 O at 1.91 Å, where Li had 4 O at 1.95 Å. At a charge of +1, with five unpaired electrons and 97% of the atoms' spin on one Mn, it has 4 O at 2.02 Å, where Li had 4 O at 1.95 Å. At a charge of −2, with four unpaired electrons and 89% of the atoms' spin on one Mn, it has 3 O at 2.00 to 2.13 Å and 2 B at 2.01 to 2.04 Å, where Li had 4 O at 1.95 Å (of which 1 O is now 2.61 Å away), and 2 B atoms have moved 0.8 Å towards the defect's site. At a charge of −3, with three unpaired electrons and 88% of the atoms' spin on one Mn, it has 4 B at 1.94 to 2.74 Å, 3 O at 2.06 to 2.14 Å and 4 Li at 2.50 to 2.78 Å, where Li had 4 O at 1.95 Å, 4 Li at 2.65 Å and 2 B at 2.65 Å (of which 1 O is now 2.69 Å away), and lies 0.3 Å off the site, and 2 B atoms have moved 0.9 Å towards the defect's site. At a charge of −4, with two unpaired electrons and 75% of the atoms' spin on one Mn, it has 4 B at 1.98 Å, 4 O at 2.22 Å and 4 Li at 2.62 Å, where Li had 4 O at 1.95 Å and 4 Li at 2.65 Å, and 4 B atoms have moved 0.8 Å towards the defect's site.", "At a charge of +4, DD-RSH-CAM leaves a force of 4.3 eV/Å, net of any in the perfect cell, on an atom of a localised state that misses being stable by 0.46 eV, so that state might gain up to some tenths of an eV by relaxing.", "Where Mn has a partly filled d or f shell, its levels are less sure, since its structures and spins come from semilocal functionals, and a hybrid too can misplace such a shell. That near the conduction-band bottom, and at so high a charge, (−3/−4) may not lie in the gap at all, given the error of the correction for the cell's size."]}, "run_times": {"this_property": ["Our DFT code, r²SCAN DFPT permittivity and Born charges with their ground state (8 atoms, 144 k-points, further k-points of its own for the field's response): 8 s on 4 vCPUs (AMD EPYC).", "Our DFT code, RPA@r²SCAN dielectric matrix at one q-point with its ground state (8 atoms, 2×2×2 k-mesh, 512 empty bands, 150 eV screening cutoff): 4 s on 4 vCPUs (Intel Xeon).", "Our DFT code, DD-RSH-CAM single point (8 atoms, 5×5×5 k-mesh): 8 s on 16 vCPUs (Intel Xeon).", "Our DFT code, DD-RSH-CAM's screened stand-in single point with band energies (8 atoms, 5×5×5 k-mesh, bands at 3 k-points): 24 s on 16 vCPUs (Intel Xeon).", "Our DFT code, r²SCAN single point (8 atoms, 144 k-points): 5 s on 4 vCPUs (AMD EPYC).", "Our DFT code, HSE06 single point with band energies (8 atoms, 5×5×5 k-mesh, bands at 3 k-points): 12 s on 16 vCPUs (AMD EPYC).", "Our DFT code, r²SCAN single point with band energies (8 atoms, 7×7×7 k-mesh, bands at 4 k-points): 5 s on 4 vCPUs (AMD EPYC).", "Our DFT code, r²SCAN DFPT Γ-point phonons, permittivity and Born charges with their ground state (8 atoms, 144 k-points, further k-points of its own for the field's response): 16 s on 4 vCPUs (AMD EPYC).", "pydefect, finite-size charge corrections, 68 runs: 2 to 3 s each on 4 vCPUs (AMD EPYC), summing to 2.6 min.", "Its runs, timed or not, include those on the perfect crystal, and the semilocal search for the defect's structures."]}}